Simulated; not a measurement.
{"material": "amorphous SiO₂/largely crystalline HfO₂ with an oxide layer of 50% Ba and 50% Sr", "family": "dipole layers between amorphous silica and largely crystalline hafnia", "design": {"dopant": "Ba", "codopant": "Sr", "share": 50}, "added_cations_1e14_per_cm2": {"Ba": 3.63, "Sr": 3.63}, "method": "Learned potentials made this structure. NEP89 quenched the two films, and PET-MAD relaxed them, and then, with every mass set to 25 u, melted the middle of the stack at 5000 K, held it at 3200 K for 4.5 ps, cooled it to 1400 K in 9 ps and then to 100 K, and relaxed it. r²SCAN at 500 eV (PAW, Γ point, dipole correction) then relaxed it for up to 12 steps, towards 0.12 eV/Å. Atoms tagged 0 stayed where the potentials put them, and those tagged 2 moved as one body. The undoped stacks' and crystalline oxides' values were calculated beforehand in the DFT code, with the same PAW files. A threshold shift is the vacuum step of a blank, which is the same stack with a layer of HfO₂, less this stack's.", "check_against_measurements": "This method missed its check: for six elements, differences between mean shifts were 0.32 V off, where 0.25 was allowed and predicting no change gives 0.44. That supports a large change's direction, and not its size. The other quantities are unchecked. No measured shift was compared for Ba. Measured with Sr alone, in other stacks: the most negative of five caps of unknown dose (Kirsch et al., Applied Physics Letters, 2008), whose shifts were 0.25 to 0.6 V in size (Sivasubramani et al., VLSI Symposium 2007).", "limits": "There is no silicon channel, gate metal or fixed charge, and the layer was put at the interface by hand. The potentials have no explicit long-range electrostatics. PET-MAD's energies favour large dipoles more than r²SCAN's do, so it probably exaggerates differences between layers. The slab's free faces can set its gap. The melt's height is fixed by an assumed volume for each oxide, which the added thickness mostly repeats.", "note": "This is one small glass. Its step scatters from glass to glass by 0.6 to 1.2 V, depending on the layer, so only the mean of many is a prediction. A state's shares are as the DFT code divides it among the atoms, and another division would give other shares.", "zero_of_the_shifts": "The blank only adds HfO₂ to HfO₂, which should shift nothing, yet its vacuum step lies 0.26 ± 0.05 V from that of the stack with no layer, for an unknown cause. So the zero of these shifts is unsure by about that much, and those from the blank were mostly more negative than the measured ones.", "threshold_shift_of_all_cells_V": {"mean": -1.174, "standard_error": 0.09, "cells": 127, "mean_from_the_stack_with_no_layer": -0.912}, "r2SCAN": {"vacuum_step_hafnia_less_silica_eV": -0.159, "slab_gap_eV": 4.154, "highest_filled_state_shares": {"O": 0.95, "Si": 0.02, "Hf": 0.02, "Ba": 0.01, "Sr": 0.01}, "lowest_empty_state_shares": {"O": 0.68, "Si": 0.26, "Hf": 0.01, "Ba": 0.04, "Sr": 0.01}, "threshold_shift_V": -1.229, "largest_force_left_eV_per_angstrom": 0.062, "dopants": {"Ba": {"effective_coordination_number": 4.47, "oxygen_bond_angstrom": 2.64, "share_of_its_oxygens_on_Si": 0.45, "share_of_its_oxygens_on_Hf": 0.6}, "Sr": {"effective_coordination_number": 5.84, "oxygen_bond_angstrom": 2.53, "share_of_its_oxygens_on_Si": 0.57, "share_of_its_oxygens_on_Hf": 0.52}}, "Si_O_Si_bridges": 42, "oxygens_on_one_Si": 12, "O_O_bonds": 0}, "structure_from_the_learned_potentials": {"cell_angstrom": [10.5, 10.5, 29.0], "elements": "O O O Si O O Si Si O O O O O O Si O O Si Si O O O Si O O Si Si Si Si O O O Si Si O O O O O O O O O Si O Si O O O O O O Si Si Si O Si O Si O Si O O Si O Si Si O O O O O O O Hf O O O Hf O O O Hf O O O O Hf Hf Hf O Hf Hf Hf O Hf Hf O Hf O Hf Hf O O O Hf Hf O O O O O Hf O O O Hf O O O Hf Hf O Hf O Hf Hf O O O O O O O O O Hf O O O O O O O O Ba Sr O O O Ba Ba Sr Ba O O Sr Sr O O", "tags": "0010101110110011100001100000111101010111100011001100110001111111000011002121222112111212221121211121112122122111121222122221211111122211222212121111111111111111", "positions_angstrom": [[1.993, 1.491, 8.68], [4.124, 2.274, 7.284], [0.48, 0.156, 11.039], [9.264, 4.665, 5.759], [8.575, 10.286, 10.16], [5.684, 2.677, 5.252], [5.234, 10.011, 9.271], [1.768, 6.318, 11.23], [6.206, 0.824, 9.466], [8.797, 4.752, 7.314], [7.179, 9.031, 12.286], [0.948, 5.965, 9.787], [2.145, 7.383, 7.744], [10.11, 0.345, 8.436], [6.824, 5.173, 10.921], [9.208, 8.084, 13.665], [3.563, 3.359, 9.6], [0.971, 0.713, 7.673], [4.201, 2.12, 5.678], [4.209, 0.537, 5.316], [8.827, 8.846, 5.769], [4.12, 2.869, 12.197], [7.809, 0.75, 9.061], [0.707, 1.694, 6.39], [6.186, 9.282, 5.748], [2.077, 8.446, 6.511], [9.853, 7.606, 6.079], [4.667, 9.713, 6.136], [4.525, 3.282, 13.772], [2.681, 7.592, 10.765], [7.742, 4.412, 12.055], [7.172, 4.752, 9.377], [0.854, 7.152, 8.708], [10.348, 2.433, 14.705], [7.365, 2.613, 7.383], [5.25, 4.895, 11.048], [4.688, 10.034, 7.725], [3.986, 9.905, 10.341], [3.928, 2.947, 18.123], [0.368, 8.499, 9.636], [3.009, 9.235, 12.892], [10.065, 7.369, 7.705], [2.804, 2.816, 5.105], [7.881, 3.848, 8.301], [6.219, 3.27, 13.886], [7.688, 3.938, 13.633], [1.689, 9.894, 7.116], [1.978, 3.761, 7.382], [10.016, 1.692, 16.122], [7.171, 6.723, 11.028], [3.549, 8.567, 5.836], [7.71, 10.076, 7.772], [3.58, 8.767, 11.475], [3.9, 4.002, 11.064], [2.926, 2.761, 8.251], [8.186, 3.61, 5.086], [1.425, 3.113, 5.996], [6.162, 8.733, 9.705], [7.687, 8.514, 13.78], [8.844, 2.769, 13.862], [6.415, 8.14, 11.196], [0.56, 3.86, 14.916], [3.937, 2.261, 14.858], [10.168, 9.947, 9.873], [9.304, 6.249, 5.343], [7.235, 2.443, 5.761], [7.643, 9.903, 6.162], [7.726, 0.898, 5.47], [8.443, 2.401, 9.324], [2.611, 4.916, 11.386], [0.268, 4.088, 5.426], [0.856, 7.983, 5.527], [8.196, 4.842, 23.861], [1.611, 8.09, 19.1], [1.652, 3.089, 23.485], [9.146, 3.13, 18.148], [8.194, 1.342, 23.857], [0.181, 10.09, 22.1], [9.567, 8.339, 22.386], [1.224, 3.099, 18.061], [5.929, 7.961, 16.696], [0.179, 3.091, 22.098], [0.12, 8.319, 17.469], [0.994, 8.314, 15.768], [8.033, 4.958, 14.858], [2.904, 10.097, 21.902], [5.479, 5.016, 16.225], [1.653, 10.09, 23.488], [1.653, 6.588, 23.481], [6.904, 6.59, 23.489], [3.547, 5.943, 17.926], [0.051, 1.355, 18.137], [4.319, 8.342, 22.384], [2.599, 9.902, 19.546], [2.947, 8.342, 23.854], [5.465, 1.073, 18.745], [0.013, 4.671, 18.693], [6.765, 7.246, 14.275], [6.9, 3.089, 23.486], [8.613, 7.784, 16.791], [8.003, 2.991, 19.807], [7.238, 9.468, 16.796], [0.504, 1.341, 23.914], [6.934, 1.272, 20.171], [2.947, 4.839, 23.852], [9.567, 1.34, 22.386], [8.296, 10.179, 19.817], [5.756, 8.344, 23.914], [5.429, 3.089, 22.096], [1.563, 1.227, 19.749], [9.074, 10.235, 17.885], [0.199, 6.207, 17.529], [2.671, 2.906, 19.722], [2.906, 6.592, 21.898], [6.613, 9.641, 18.883], [5.431, 6.592, 22.099], [4.314, 1.339, 22.386], [0.506, 4.843, 23.911], [9.205, 8.477, 20.225], [8.155, 10.09, 21.903], [6.902, 10.09, 23.486], [9.565, 4.84, 22.386], [8.197, 8.34, 23.859], [5.152, 4.66, 18.177], [0.506, 8.337, 23.912], [2.877, 6.564, 19.683], [7.039, 6.353, 16.221], [0.605, 1.417, 13.716], [1.654, 4.844, 19.884], [9.459, 1.415, 20.07], [4.405, 4.97, 20.188], [8.153, 6.59, 21.903], [0.181, 6.589, 22.092], [5.755, 4.84, 23.911], [4.093, 1.411, 20.291], [9.233, 4.686, 20.241], [4.318, 4.84, 22.382], [5.753, 1.339, 23.912], [2.9, 3.086, 21.899], [2.946, 1.342, 23.862], [6.421, 3.019, 18.529], [8.151, 3.094, 21.902], [3.986, 8.264, 20.24], [5.433, 10.091, 22.093], [3.878, 4.731, 14.005], [3.056, 0.09, 15.739], [2.687, 4.036, 16.098], [4.937, 7.889, 11.84], [6.226, 0.761, 16.873], [7.461, 9.74, 14.836], [0.208, 2.555, 11.429], [6.748, 7.238, 19.87], [7.483, 2.64, 16.264], [4.213, 7.098, 14.382], [0.98, 6.614, 12.556], [3.89, 10.345, 18.175], [10.337, 6.252, 14.676], [0.568, 9.429, 13.176], [1.194, 10.22, 17.78], [7.025, 5.562, 18.15]]}, "structure_after_r2SCAN": {"cell_angstrom": [10.5, 10.5, 29.0], "elements": "O O O Si O O Si Si O O O O O O Si O O Si Si O O O Si O O Si Si Si Si O O O Si Si O O O O O O O O O Si O Si O O O O O O Si Si Si O Si O Si O Si O O Si O Si Si O O O O O O O Hf O O O Hf O O O Hf O O O O Hf Hf Hf O Hf Hf Hf O Hf Hf O Hf O Hf Hf O O O Hf Hf O O O O O Hf O O O Hf O O O Hf Hf O Hf O Hf Hf O O O O O O O O O Hf O O O O O O O O Ba Sr O O O Ba Ba Sr Ba O O Sr Sr O O", "tags": "0010101110110011100001100000111101010111100011001100110001111111000011002121222112111212221121211121112122122111121222122221211111122211222212121111111111111111", "positions_angstrom": [[1.993, 1.491, 8.68], [4.124, 2.274, 7.284], [0.497, 0.157, 10.998], [9.264, 4.665, 5.759], [8.573, 10.291, 10.152], [5.684, 2.677, 5.252], [5.221, 10.024, 9.26], [1.754, 6.301, 11.191], [6.204, 0.827, 9.464], [8.797, 4.752, 7.314], [7.1, 9.084, 12.146], [0.895, 5.956, 9.772], [2.145, 7.383, 7.744], [10.11, 0.345, 8.436], [6.769, 5.205, 10.825], [9.115, 8.06, 13.466], [3.594, 3.399, 9.541], [0.971, 0.713, 7.673], [4.201, 2.12, 5.678], [4.209, 0.537, 5.316], [8.827, 8.846, 5.769], [4.11, 2.813, 12.057], [7.805, 0.755, 9.06], [0.707, 1.694, 6.39], [6.186, 9.282, 5.748], [2.077, 8.446, 6.511], [9.853, 7.606, 6.079], [4.667, 9.713, 6.136], [4.49, 3.266, 13.623], [2.659, 7.57, 10.694], [7.711, 4.421, 11.901], [7.074, 4.768, 9.281], [0.854, 7.152, 8.708], [10.252, 2.42, 14.506], [7.365, 2.613, 7.383], [5.197, 4.961, 11.01], [4.688, 10.034, 7.725], [3.965, 9.912, 10.312], [3.725, 2.952, 17.854], [0.351, 8.494, 9.627], [2.964, 9.224, 12.825], [10.065, 7.369, 7.705], [2.804, 2.816, 5.105], [7.881, 3.848, 8.301], [6.175, 3.242, 13.701], [7.641, 3.911, 13.454], [1.689, 9.894, 7.116], [1.978, 3.761, 7.382], [9.857, 1.701, 15.899], [7.159, 6.742, 10.929], [3.549, 8.567, 5.836], [7.71, 10.076, 7.772], [3.546, 8.754, 11.416], [3.882, 4.02, 11.015], [2.926, 2.761, 8.251], [8.186, 3.61, 5.086], [1.425, 3.113, 5.996], [6.119, 8.716, 9.616], [7.606, 8.521, 13.616], [8.787, 2.737, 13.631], [6.361, 8.131, 11.106], [0.448, 3.859, 14.671], [3.898, 2.264, 14.714], [10.159, 9.945, 9.862], [9.304, 6.249, 5.343], [7.235, 2.443, 5.761], [7.643, 9.903, 6.162], [7.726, 0.898, 5.47], [8.444, 2.422, 9.318], [2.548, 4.874, 11.308], [0.268, 4.088, 5.426], [0.856, 7.983, 5.527], [7.922, 4.87, 23.569], [1.37, 8.085, 18.841], [1.378, 3.118, 23.193], [8.938, 3.142, 17.866], [7.92, 1.371, 23.564], [-0.094, 10.119, 21.807], [9.293, 8.368, 22.094], [1.029, 3.118, 17.791], [5.745, 7.924, 16.453], [-0.096, 3.12, 21.806], [-0.085, 8.36, 17.256], [0.813, 8.344, 15.565], [7.948, 4.926, 14.688], [2.629, 10.126, 21.61], [5.325, 5.048, 15.97], [1.379, 10.119, 23.195], [1.379, 6.617, 23.188], [6.629, 6.618, 23.196], [3.326, 5.944, 17.617], [-0.143, 1.377, 17.915], [4.045, 8.37, 22.091], [2.371, 9.92, 19.285], [2.673, 8.371, 23.561], [5.232, 1.094, 18.474], [-0.206, 4.683, 18.416], [6.67, 7.252, 14.082], [6.626, 3.118, 23.193], [8.412, 7.778, 16.6], [7.77, 3.033, 19.509], [7.03, 9.447, 16.584], [0.23, 1.37, 23.621], [6.702, 1.311, 19.882], [2.673, 4.868, 23.559], [9.292, 1.369, 22.094], [8.063, 10.218, 19.545], [5.482, 8.372, 23.621], [5.155, 3.118, 21.803], [1.336, 1.264, 19.489], [8.846, 10.28, 17.613], [-0.016, 6.217, 17.262], [2.447, 2.937, 19.439], [2.631, 6.62, 21.605], [6.385, 9.658, 18.633], [5.157, 6.62, 21.807], [4.04, 1.368, 22.093], [0.232, 4.871, 23.619], [8.96, 8.507, 19.924], [7.88, 10.119, 21.61], [6.628, 10.119, 23.193], [9.291, 4.869, 22.094], [7.923, 8.369, 23.567], [4.958, 4.661, 17.912], [0.232, 8.366, 23.62], [2.648, 6.574, 19.382], [6.913, 6.327, 16.019], [0.592, 1.403, 13.588], [1.423, 4.875, 19.605], [9.222, 1.456, 19.804], [4.177, 4.991, 19.888], [7.879, 6.619, 21.611], [-0.093, 6.618, 21.799], [5.481, 4.869, 23.618], [3.848, 1.422, 20.0], [9.0, 4.71, 19.948], [4.044, 4.868, 22.089], [5.479, 1.368, 23.62], [2.626, 3.114, 21.606], [2.672, 1.37, 23.569], [6.212, 3.005, 18.189], [7.877, 3.122, 21.609], [3.736, 8.282, 19.947], [5.159, 10.12, 21.8], [3.817, 4.711, 13.781], [2.959, 0.093, 15.477], [2.543, 4.027, 15.851], [4.893, 7.864, 11.759], [5.961, 0.703, 16.592], [7.4, 9.762, 14.655], [0.292, 2.568, 11.331], [6.474, 7.281, 19.6], [7.332, 2.51, 15.998], [4.074, 7.084, 14.326], [1.007, 6.622, 12.532], [3.666, 10.339, 17.92], [10.211, 6.248, 14.546], [0.497, 9.402, 13.108], [0.975, 10.221, 17.571], [6.835, 5.542, 17.949]]}, "run_times": ["melt and quench of 2 cells with the learned potential PET-MAD, 64 runs (160 atoms): 2,020 to 5,320 s each on 4 vCPUs (AMD EPYC, Intel Xeon).", "r²SCAN relaxation, 127 runs (160 atoms): 115 to 1,219 s each on 16 vCPUs (AMD EPYC, Intel Xeon).", "HSE06 single point, 4 runs (160 atoms): 393 to 486 s each on 16 vCPUs (AMD EPYC)."]}